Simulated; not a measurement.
{"formula": "CaGeO3", "space_group": "P-1", "property": "point defect", "of": {"defect": "N on O's site", "site": ["O", "2i", 0.2594, 0.3197, 0.2707]}, "method": {"name": "HSE06 supercell at one k-point, with the atoms relaxed from where r²SCAN left them after a search in PBEsol, and corrected for its size, with r²SCAN's changes of energy in a larger supercell of 150 atoms", "program": "VASP 6.6.1, with our DFT code for the band gap and the permittivities, and pydefect 0.10.1 for the correction", "known_error": "Only two deep acceptors' levels were checked, which were 0.06 and 0.13 eV deeper than measured; those tests had no larger supercell and no relaxation in the hybrid."}, "notes": ["Only the nearest neighbours are listed, so longer bonds may be left out. An element's sites are numbered in the order in which the structure lists them.", "The remaining notes are on the crystal's structure and ground state.", "A real form can lie above another if it is made at high pressure or temperature. DFT can also misrank two forms, as r²SCAN puts rutile above anatase, and hcp Co above bcc.", "The gap in r²SCAN is typically 20 to 30% too narrow, by our tests."], "caution": "Some of these results are doubtful; see the notes after them.", "values": {"host_band_gap_eV": 5.49, "stable_charges": null, "transition_levels": [{"charges": "+3/+2", "above_valence_band_eV": 0.38, "below_conduction_band_eV": 5.11}, {"charges": "+2/0", "above_valence_band_eV": null, "below_conduction_band_eV": null}, {"charges": "0/-1", "above_valence_band_eV": 2.81, "below_conduction_band_eV": 2.68}], "capture_of_a_carrier": {"charge_before": -1, "captures": "hole", "zero_phonon_line_eV": 2.81, "relaxation_energy_eV": 1.29, "mean_phonon_energy_meV": 62, "huang_rhys_factor": 20.9, "classical_barrier_to_nonradiative_capture_eV": 0.44, "emission_peak_if_radiative_eV": 1.51, "emission_width_at_300_K_eV": 0.73}}, "structure": {"cell": {"a": 7.301, "b": 7.543, "c": 8.135, "alpha": 103.48, "beta": 94.69, "gamma": 90.11}, "sites": [["Ca", "2i", 0.0305, 0.2536, 0.0124], ["Ca", "2i", 0.2586, 0.9268, 0.7078], ["Ca", "2i", 0.2613, 0.426, 0.7084], ["Ge", "2i", 0.2221, 0.5558, 0.3223], ["Ge", "2i", 0.2251, 0.1063, 0.3184], ["Ge", "2i", 0.4466, 0.7738, 0.0945], ["O", "2i", 0.026, 0.5735, 0.192], ["O", "2i", 0.0278, 0.0239, 0.1883], ["O", "2i", 0.2252, 0.6373, 0.538], ["O", "2i", 0.2304, 0.1267, 0.5321], ["O", "2i", 0.2594, 0.3197, 0.2707], ["O", "2i", 0.2892, 0.7257, 0.9194], ["O", "2i", 0.3165, 0.2292, 0.904], ["O", "2i", 0.4186, 0.6296, 0.2387], ["O", "2i", 0.421, 0.9969, 0.2261]], "relaxed_in": "r²SCAN", "starting_structure": "a measured one from the Crystallography Open Database"}, "ground_state": {"method": "r²SCAN", "program": "our DFT code", "energy_above_hull_meV_per_atom": 12, "magnetic_order": "none"}, "notes_on_the_results": {"notes": ["Charges from +3 to −1 were calculated, in a supercell of 60 atoms whose images lie 9.7 Å apart. There, at one mean-value k-point, away from Γ, VASP relaxed 67 defect structures with PBEsol, and then, with r²SCAN, the best at each charge that the defect held. A relaxation stops, often at its first step in the second functional, once it is predicted to gain under 4 meV more in the first or 8 meV in the second, and that gain is counted. One that runs out of steps may have up to 50 meV left. The size correction (after Kumagai and Oba) uses a static permittivity of 7.3 to 8.2 by axis. Each of three sites of O had its own search through the charges. The numbers here are for the site O5, on which the defect costs least in r²SCAN, to within 0.05 eV, at a charge of 0. Of the nine sites that O has, only three were calculated.", "VASP then relaxed the perfect cell and five of the defect's structures in HSE06, on the same lattice. The perfect cell's atoms moved by up to 0.02 Å, which gained 0.04 eV, and the defect's structures were given the same moves beforehand. The valence-band top is the perfect cell's highest level, moved by r²SCAN's step from its k-point to the true top. The gap of 5.49 eV is HSE06's by our DFT code on r²SCAN's structure, plus the 0.07 eV by which relaxing widened it at the cell's k-point.", "At a charge of +1 it was run only without spin, between two states that have spin. So a lower state there may have been missed, and the level that skips it isn't settled.", "With r²SCAN, VASP also relaxed the states that are stable or nearly so in a larger supercell, of 150 atoms whose images lie 12.3 Å apart, and corrected them likewise. That changed their energies by +0.19 eV at +3, +0.24 eV at +2, +0.22 eV at +1, +0.02 eV at 0 and +0.03 eV at −1. HSE06 wasn't run in that cell, and its energies at those charges are given the same changes. A still larger cell might move a level by up to as much again, either way.", "As the Fermi level rises through the gap, the defect's charge seems to go from +3 to +2, then 0, then −1. (+3/+2) lies 0.38 eV above the valence-band top and 5.11 eV below the conduction-band bottom. (+2/0) isn't settled, and came out 1.99 eV above the valence-band top and 3.50 eV below the conduction-band bottom. It takes more than one electron at once, but there the charge +1 lies 0.06 eV higher, so near that a negative U isn't shown. (0/−1) lies 2.81 eV above the valence-band top and 2.68 eV below the conduction-band bottom.", "Counting from the valence-band top, the study from r²SCAN's energies, in HSE06's gap of 5.42 eV on r²SCAN's structure, has (+3/+2) at 0.35 eV; (+2/0) at 1.77 eV; (0/−1) at 2.82 eV.", "At a charge of −1, it has 2 Ge at 1.77 Å and 1 Ca at 2.46 Å, where O had 2 Ge at 1.76 Å and 1 Ca at 2.54 Å (of which 1 Ca is now 3.49 Å away), and lies 0.9 Å off the site. At a charge of 0, with one unpaired electron and 78% of the atoms' spin on one N, it has 2 Ge at 1.84 Å, where O had 2 Ge at 1.76 Å and 1 Ca at 2.54 Å (of which 1 Ca is now 3.46 Å away), and lies 0.8 Å off the site. At a charge of +2, with one unpaired electron and 95% of the atoms' spin on one O and one N, it has 1 O at 1.29 Å and 2 Ge at 1.85 to 1.90 Å, where O had 2 Ge at 1.76 Å and 1 Ca at 2.54 Å (of which 1 Ca is now 3.71 Å away), and lies 0.7 Å off the site, and one Ge atom has moved 1.3 Å off its site. At a charge of +3, it has 1 O at 1.19 Å, where O had 2 Ge at 1.76 Å and 1 Ca at 2.54 Å (of which 1 Ca is now 3.67 Å away and 2 Ge are now 1.98 to 2.02 Å away), and lies 0.6 Å off the site, and one Ge atom has moved 1.5 Å off its site.", "At a charge of +1 it can rearrange, but the best such structure that was found misses being stable by 0.06 eV where it comes nearest: it has 1 O at 1.50 Å and 2 Ge at 1.88 Å, where O had 2 Ge at 1.76 Å and 1 Ca at 2.54 Å (of which 1 Ca is now 2.91 Å away), and lies 0.7 Å off the site, and one O atom has moved 1.0 Å towards the defect's site.", "The defect's own relaxation in HSE06 gained 0.03 eV at +3, 0.04 eV at +2, 0.02 eV at +1, 0.02 eV at 0 and 0.01 eV at −1.", "At a charge of −1 the defect can capture a hole from the valence-band top, which frees 2.81 eV. The atoms then move, by 2.5 amu^½ Å in mass-weighted distance, and give 1.29 eV to phonons, so the emission peaks at 1.51 eV. Of that relaxation, 0.43 eV is the correction for the cell's size, mostly for the ions' polarisation beyond it. The motion and its forces are only those within the cell. By the forces that set off that motion, the phonons' mean energy is 62 meV, and so the Huang–Rhys factor is 21. That makes the band 0.67 eV wide at half its height in the cold, and 0.73 eV at 300 K. The two states' parabolas cross 0.44 eV up, which is the classical barrier to capture without light. Any error in HSE06's gap passes into these energies. Stiff modes rule the phonons' mean energy, so the Huang–Rhys factor is a lower bound. In our one test, HSE06 put the emission of C in GaN 0.6 eV too low.", "At a charge of +3 and +1 at least one starting structure didn't settle, or rearranged the whole cell, and is left out.", "The levels on the other sites are only for information, and are from r²SCAN's energies in the first supercell, counted from HSE06's valence-band top. On O3 it costs 0.37 eV more in mid-gap, and has (+1/0) at 1.21 eV; (0/−1) at 3.13 eV. On O1 it costs 0.53 eV more in mid-gap, and has (+1/0) at 1.46 eV; (0/−1) at 3.00 eV.", "In the study in r²SCAN, the last hole at a charge of +3 is bound hardly more deeply, if at all, than one that traps itself in the perfect crystal, which gains 0.74 eV with its self-interaction avoided. So it may belong or pass to the host, and that charge may not be stable. HSE06 often makes so wide a gap too narrow, by a few tenths of an eV or, in the widest, by over 2 eV, so levels may lie further from one edge or both than is given, and one just inside the true gap may be missed.", "The remaining notes are on the crystal's structure and ground state.", "The crystal lies 12 meV per atom above another structure of this formula, one from the Materials Project in space group I4_1/a."]}, "run_times": {"this_property": ["Our DFT code, r²SCAN single point (30 atoms, 24 k-points): 8 s on 16 vCPUs (AMD EPYC).", "Our DFT code, HSE06 single point with band energies (30 atoms, 18 k-points, bands at 6 k-points): 3.8 min on 16 vCPUs (AMD EPYC).", "Our DFT code, r²SCAN single point with band energies (30 atoms, 48 k-points, bands at 4 k-points): 12 s on 16 vCPUs (AMD EPYC).", "Our DFT code, r²SCAN DFPT Γ-point phonons, permittivity and Born charges with their ground state (30 atoms, 24 k-points, further k-points of its own for the field's response): 2.0 min on 16 vCPUs (AMD EPYC).", "pydefect, finite-size charge corrections, 72 runs: 1 to 3 s each on 4 vCPUs (AMD EPYC), summing to 2.3 min.", "Its runs, timed or not, include those on the perfect crystal, and the semilocal search for the defect's structures."]}}